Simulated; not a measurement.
{"formula": "NiCoPd2Te6", "space_group": "R3", "property": "electric field gradients and quadrupole couplings", "method": {"name": "r²SCAN", "program": "our DFT code", "known_error": "In our tests on 74 crystals, none a known magnet or with a U, 83 quadrupole couplings lay typically 10% from the measured ones, but small ones can be far off, and in four salts with nearly degenerate d orbitals Fe's Mössbauer splittings were mostly 1.6 to 3 times too large."}, "notes": ["The gradients are for atoms at rest. Vzz is the tensor's principal value of largest size. A coupling is the size of eQVzz/h, for the isotope's tabulated quadrupole moment Q (Stone, IAEA, INDC(NDS)-0833, 2021). A site's number counts its element's sites in the structure's order.", "Spin–orbit coupling is left out, which can move the gradients at and beside Te. In our tests it moved some heavy elements' by next to nothing, and Bi's in Bi₂Se₃ by over half.", "The gradient at Ni is less sure than the known error says. In our repeats of gradients over 0.3 × 10²¹ V/m² that passed our other checks, our DFT code's and VASP's sizes differed by over a quarter at 17 of 48 sites of Ni and 12 of 44 of Ir, against 4% of all others.", "The gradients are those of the magnetic state, whose order, uneven filling of the orbitals or slight distortion can give a site a gradient or an asymmetry that the structure's symmetry forbids. Where it makes a site's atoms differ, the largest is given. An NQR line leaves out the hyperfine field of that order, which would split it.", "The remaining notes are on the crystal's structure and ground state.", "r²SCAN can give a metal moments that are too large, or that the real one lacks, and can choose the wrong order."], "caution": "Some of these results are doubtful; see the notes after them.", "values": {"sites": {"Ni": {"Vzz_1e21_V_per_m2": 0.28, "asymmetry": 0.0, "isotope": "61Ni", "quadrupole_coupling_size_MHz": 1.11, "highest_NQR_line_MHz": 0.555}, "Co": {"Vzz_1e21_V_per_m2": 0.41, "asymmetry": 0.0, "Vzz_axis": "along c", "isotope": "59Co", "quadrupole_coupling_size_MHz": 4.19, "highest_NQR_line_MHz": 0.897}, "Pd1": {"Vzz_1e21_V_per_m2": 0.69, "asymmetry": 0.0, "isotope": "105Pd", "quadrupole_coupling_size_MHz": 11.1, "highest_NQR_line_MHz": 3.32}, "Pd2": {"Vzz_1e21_V_per_m2": 0.57, "asymmetry": 0.0, "isotope": "105Pd", "quadrupole_coupling_size_MHz": 9.06, "highest_NQR_line_MHz": 2.72}, "Te1": {"Vzz_1e21_V_per_m2": -24.6, "asymmetry": 0.76}, "Te2": {"Vzz_1e21_V_per_m2": -23.9, "asymmetry": 0.71}}}, "structure": {"cell": {"a": 6.789, "c": 17.515}, "sites": [["Ni", "3a", 0, 0, 0], ["Co", "3a", 0, 0, 0.5012], ["Pd", "3a", 0, 0, 0.302], ["Pd", "3a", 0, 0, 0.8029], ["Te", "9b", -0.0189, 0.632, 0.2363], ["Te", "9b", 0.0362, 0.3559, 0.0704]], "relaxed_in": "r²SCAN", "starting_structure": "a calculated one from the Alexandria database"}, "ground_state": {"method": "r²SCAN", "program": "our DFT code", "energy_above_hull_meV_per_atom": 82, "magnetic_order": "ferromagnetic"}, "notes_on_the_results": {"notes": ["By Löwdin's projections, Co's d orbitals hold 7.91 electrons, and dxy + dx²−y² − (dxz + dyz)/2 − dz² is −0.01, with z along the axis of Vzz. These counts move charge from anions to cations, so they compare only between sites with like neighbours, and to about 0.03 electron. A positive imbalance makes Vzz more positive, but uneven p orbitals, which aren't counted, often outweigh it.", "The gradient at Pd1 and Pd2 is what is left of large parts that cancel. In our repeats of gradients over 0.3 × 10²¹ V/m² that passed our other checks, our DFT code's and VASP's sizes differed by over a quarter at 3 of 36 sites of Pd and 12 of 55 of Pt.", "At Ni, Pd1, Pd2, Te1 and Te2, a coarser mesh of k-points may change the gradient by up to a quarter, or by 0.04 × 10²¹ V/m² where it is small."]}, "run_times": {"this_property": ["Our DFT code, r²SCAN single point with electric field gradients, 3 runs (10 atoms, spin-polarised): from 5.1 min to 7.9 min (both of those: 10×10×10 k-mesh) on 16 vCPUs (Intel Xeon), summing to 20 min.", "Our DFT code, r²SCAN single point, 2 runs (10 atoms, 8×8×8 k-mesh, spin-polarised): 2.7 to 7.2 min each on 16 vCPUs (Intel Xeon).", "Together these used 7.9 vCPU-hours."]}}